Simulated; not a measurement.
{"material": "amorphous Ca₀.₆Si₀.₄O₁.₄ on monolayer WSe₂", "family": "amorphous insulators on monolayer channels", "design": {"channel": "WSe2", "host": "Ca", "guest": "Si", "share": 0.4, "nitrogen": 0}, "what": "one cell of amorphous Ca₀.₆Si₀.₄O₁.₄", "formula": "Ca28O66Si19", "method": "Quenched from the melt with the learned potential PET-MAD, which also gave the vibrations, and relaxed with its cell in r²SCAN (our DFT code). The gap with vibrations is from one snapshot, so its difference from the gap at rest is noisy. A gap is at Γ. It passes over one filled level for every 20 anions, and up to as many empty ones that are spread over fewer than ten atoms. The optical permittivity is from r²SCAN in VASP.", "check_against_measurements": {"summary": "This method failed its check, against 20 barriers for holes by photoemission on MoS₂ and WS₂ of one or more layers. A change of insulator was 1.31 eV off (root mean square), where 0.5 was allowed and predicting no change gives 1.28. The values were 1.0 eV off, and the worst, one each of TiO₂ and ZnO, 2.5 eV. Three changes of channel on silica were 0.95 eV off, against 0.57. Six conduction edges by internal photoemission were from 0.4 eV too low to 1.4 eV too high. These figures are from before hydrogen was tethered to the anions in the melt. The channel's gap, which the barrier for electrons subtracts, is unchecked, as are the density, the permittivity and the bonds.", "properties": {}}, "caveats": ["By our own rule, a cell is partly crystallised if its cations' strongest Bragg peak is over half a perfect crystal's. Glassy ones have 0.15 to 0.4 of it, and some lie between.", "The hybrid's gaps of these glasses can miss those of real films by about 2 eV either way. Silica's is 9.9 eV against a measured 8.9 (Afanas'ev and Stesmans, 2000)."], "quench_ps": 14.4, "partly_crystallised": false, "density_g_cm3": 2.861, "optical_permittivity_zz": 2.743, "gap_ev": {"r2scan": 4.352, "hse06": 5.373, "dielectric_dependent_pbe0": 7.159, "dielectric_dependent_pbe0_with_vibrations": 7.129}, "cations": {"Ca": {"anions_around": 6.25, "median_bond_angstrom": 2.406}, "Si": {"anions_around": 4.0, "median_bond_angstrom": 1.628}}, "largest_force_left_ev_angstrom": 0.033, "structure_from_learned_potential": {"lattice_angstrom": [[11.636, 0.0, 0.0], [0.0, 11.636, 0.0], [0.0, 0.0, 11.636]], "sites_fractional": [["O", 0.847, 0.8561, 0.2487], ["O", 0.8079, 0.0938, 0.2709], ["Si", 0.7264, 0.5682, 0.4161], ["Ca", 0.2563, 0.0291, 0.1448], ["Ca", 0.6046, 0.3322, 0.4113], ["O", 0.3782, 0.7616, 0.8612], ["O", 0.8904, 0.3167, 0.904], ["Ca", 0.4222, 0.8152, 0.0569], ["Ca", 0.5439, 0.0771, 0.5537], ["O", 0.4627, 0.9392, 0.6751], ["Ca", 0.6087, 0.0356, 0.277], ["O", 0.2031, 0.4786, 0.849], ["O", 0.9441, 0.9131, 0.7396], ["Ca", 0.8697, 0.006, 0.1103], ["Ca", 0.0947, 0.245, 0.2745], ["Ca", 0.0866, 0.0093, 0.6232], ["Si", 0.1061, 0.0001, 0.3605], ["O", 0.421, 0.9167, 0.23], ["Ca", 0.5653, 0.811, 0.7955], ["O", 0.7198, 0.7116, 0.423], ["O", 0.279, 0.4013, 0.6099], ["O", 0.158, 0.7132, 0.8348], ["Si", 0.4209, 0.2184, 0.2421], ["Ca", 0.29, 0.174, 0.4545], ["O", 0.0855, 0.2489, 0.9842], ["O", 0.9829, 0.399, 0.7068], ["O", 0.2155, 0.9205, 0.7877], ["Ca", 0.6553, 0.7193, 0.2267], ["O", 0.7104, 0.2983, 0.2248], ["O", 0.3277, 0.5157, 0.4183], ["O", 0.5989, 0.7256, 0.0353], ["O", 0.9927, 0.4198, 0.0925], ["Si", 0.7691, 0.1891, 0.5675], ["O", 0.4836, 0.4256, 0.7203], ["O", 0.9416, 0.5441, 0.8717], ["Si", 0.8269, 0.2262, 0.2414], ["Ca", 0.0795, 0.8768, 0.9273], ["O", 0.5713, 0.6155, 0.8485], ["O", 0.3466, 0.2429, 0.7511], ["O", 0.477, 0.1476, 0.1313], ["O", 0.7604, 0.437, 0.7746], ["O", 0.6787, 0.5316, 0.2916], ["Ca", 0.841, 0.4729, 0.2118], ["Si", 0.868, 0.8065, 0.6909], ["O", 0.4763, 0.6889, 0.2819], ["O", 0.472, 0.1542, 0.3561], ["O", 0.2993, 0.7766, 0.647], ["Si", 0.5567, 0.0888, 0.0222], ["Si", 0.9191, 0.7668, 0.1712], ["Ca", 0.3449, 0.0592, 0.818], ["Si", 0.8923, 0.4277, 0.8101], ["O", 0.3949, 0.8512, 0.4629], ["Si", 0.6742, 0.8098, 0.5146], ["O", 0.0365, 0.9047, 0.4364], ["O", 0.7729, 0.7594, 0.7825], ["O", 0.6904, 0.514, 0.0216], ["O", 0.4602, 0.2639, 0.5558], ["Ca", 0.1062, 0.5487, 0.9896], ["Ca", 0.6277, 0.2991, 0.7857], ["O", 0.4633, 0.3502, 0.2384], ["Ca", 0.0763, 0.5835, 0.7158], ["O", 0.1632, 0.3473, 0.4259], ["O", 0.8941, 0.2178, 0.1111], ["Si", 0.3561, 0.8974, 0.5937], ["O", 0.8927, 0.1227, 0.5798], ["O", 0.2831, 0.202, 0.2416], ["O", 0.6937, 0.1408, 0.4599], ["O", 0.8461, 0.6514, 0.1531], ["O", 0.0665, 0.0353, 0.2309], ["Si", 0.5812, 0.5938, 0.987], ["O", 0.7716, 0.3252, 0.5485], ["Ca", 0.9516, 0.3813, 0.5036], ["Ca", 0.6587, 0.5674, 0.6866], ["Ca", 0.1614, 0.3212, 0.7649], ["Si", 0.0888, 0.1226, 0.9189], ["O", 0.105, 0.1172, 0.4364], ["O", 0.2813, 0.0129, 0.578], ["Ca", 0.5883, 0.3565, 0.0872], ["Si", 0.1821, 0.7362, 0.1862], ["O", 0.8638, 0.5416, 0.4235], ["Ca", 0.3793, 0.5355, 0.224], ["O", 0.218, 0.6132, 0.1355], ["Ca", 0.8742, 0.092, 0.7775], ["O", 0.9485, 0.7089, 0.6335], ["O", 0.6331, 0.9164, 0.4372], ["O", 0.5896, 0.7449, 0.603], ["Ca", 0.3785, 0.5457, 0.8491], ["Si", 0.3418, 0.8654, 0.3317], ["O", 0.4652, 0.5272, 0.0302], ["Ca", 0.4597, 0.6494, 0.4643], ["O", 0.2107, 0.8369, 0.0942], ["O", 0.2527, 0.7584, 0.3069], ["Si", 0.9625, 0.3055, 0.0243], ["O", 0.2462, 0.9719, 0.3452], ["O", 0.5902, 0.2035, 0.9486], ["O", 0.4729, 0.9957, 0.9581], ["O", 0.7898, 0.8606, 0.5806], ["Si", 0.2631, 0.7909, 0.7872], ["O", 0.9365, 0.8159, 0.0411], ["O", 0.9739, 0.0503, 0.9491], ["O", 0.9145, 0.3016, 0.3188], ["Ca", 0.8136, 0.667, 0.9539], ["Ca", 0.8471, 0.9861, 0.4245], ["Ca", 0.0074, 0.6956, 0.4477], ["O", 0.0828, 0.1412, 0.78], ["O", 0.6979, 0.1505, 0.6864], ["O", 0.0454, 0.7334, 0.2306], ["Si", 0.2229, 0.4579, 0.4865], ["O", 0.6298, 0.5196, 0.5035], ["O", 0.2041, 0.0633, 0.9637], ["O", 0.1192, 0.5454, 0.524], ["O", 0.663, 0.0248, 0.0839], ["Si", 0.3976, 0.3342, 0.6584]]}, "structure_after_r2scan": {"lattice_angstrom": [[11.48, -0.2, -0.084], [-0.2, 11.9, 0.308], [-0.084, 0.308, 11.534]], "sites_fractional": [["O", 0.8458, 0.8477, 0.2492], ["O", 0.8063, 0.0948, 0.2741], ["Si", 0.7226, 0.5663, 0.4176], ["Ca", 0.265, 0.0341, 0.1361], ["Ca", 0.6034, 0.3319, 0.4082], ["O", 0.3813, 0.747, 0.8718], ["O", 0.8812, 0.3304, 0.914], ["Ca", 0.4304, 0.8081, 0.0769], ["Ca", 0.5351, 0.0736, 0.5529], ["O", 0.4651, 0.9321, 0.6825], ["Ca", 0.6031, 0.041, 0.2813], ["O", 0.2044, 0.4822, 0.8496], ["O", 0.9529, 0.9061, 0.7325], ["Ca", 0.8703, 0.0091, 0.1165], ["Ca", 0.0907, 0.2547, 0.2728], ["Ca", 0.0834, 0.0163, 0.6161], ["Si", 0.1019, 0.0044, 0.3551], ["O", 0.4254, 0.9246, 0.2415], ["Ca", 0.5682, 0.7982, 0.796], ["O", 0.6996, 0.7059, 0.4177], ["O", 0.2856, 0.4072, 0.609], ["O", 0.1507, 0.7148, 0.8511], ["Si", 0.418, 0.2212, 0.2418], ["Ca", 0.2874, 0.1825, 0.4589], ["O", 0.0809, 0.2507, 0.9693], ["O", 0.9836, 0.4094, 0.7124], ["O", 0.2305, 0.9159, 0.8035], ["Ca", 0.6693, 0.7136, 0.2147], ["O", 0.7098, 0.295, 0.2131], ["O", 0.3303, 0.5199, 0.4091], ["O", 0.6094, 0.7231, 0.0222], ["O", 0.0097, 0.4133, 0.0965], ["Si", 0.7668, 0.1775, 0.5638], ["O", 0.4905, 0.4165, 0.7251], ["O", 0.9453, 0.5486, 0.8745], ["Si", 0.8256, 0.2263, 0.2424], ["Ca", 0.0845, 0.8844, 0.9314], ["O", 0.5739, 0.6095, 0.8452], ["O", 0.335, 0.2433, 0.7521], ["O", 0.4785, 0.1574, 0.1338], ["O", 0.7602, 0.4448, 0.7702], ["O", 0.6836, 0.5276, 0.2911], ["Ca", 0.8339, 0.4696, 0.195], ["Si", 0.8759, 0.799, 0.6878], ["O", 0.4805, 0.6867, 0.2463], ["O", 0.4632, 0.1552, 0.3606], ["O", 0.2882, 0.7774, 0.6588], ["Si", 0.55, 0.0929, 0.0255], ["Si", 0.9239, 0.769, 0.1734], ["Ca", 0.3464, 0.0628, 0.8224], ["Si", 0.892, 0.4372, 0.8133], ["O", 0.3911, 0.857, 0.4718], ["Si", 0.6718, 0.8031, 0.5113], ["O", 0.0351, 0.908, 0.4375], ["O", 0.777, 0.7591, 0.7815], ["O", 0.6965, 0.5168, 0.0275], ["O", 0.4607, 0.2635, 0.5623], ["Ca", 0.1151, 0.5564, 0.9905], ["Ca", 0.6439, 0.2906, 0.7663], ["O", 0.4663, 0.35, 0.2371], ["Ca", 0.0868, 0.5874, 0.7168], ["O", 0.1641, 0.3505, 0.427], ["O", 0.9032, 0.2181, 0.1177], ["Si", 0.3525, 0.8958, 0.6039], ["O", 0.8871, 0.108, 0.5727], ["O", 0.2782, 0.2064, 0.2345], ["O", 0.6845, 0.1467, 0.4537], ["O", 0.8573, 0.6502, 0.1548], ["O", 0.0594, 0.0356, 0.2239], ["Si", 0.5862, 0.5921, 0.9856], ["O", 0.7742, 0.3123, 0.5636], ["Ca", 0.9493, 0.3906, 0.5081], ["Ca", 0.6464, 0.5614, 0.6821], ["Ca", 0.158, 0.3265, 0.769], ["Si", 0.0776, 0.1259, 0.9115], ["O", 0.1037, 0.1176, 0.4288], ["O", 0.2845, 0.0126, 0.5813], ["Ca", 0.5831, 0.3507, 0.0737], ["Si", 0.1879, 0.7407, 0.195], ["O", 0.8608, 0.5515, 0.4394], ["Ca", 0.382, 0.528, 0.2131], ["O", 0.2175, 0.6211, 0.1472], ["Ca", 0.8659, 0.0651, 0.7709], ["O", 0.9571, 0.7063, 0.6372], ["O", 0.6362, 0.9146, 0.4372], ["O", 0.5835, 0.7385, 0.6012], ["Ca", 0.3852, 0.5375, 0.8438], ["Si", 0.3366, 0.8805, 0.3404], ["O", 0.4686, 0.521, 0.0284], ["Ca", 0.4604, 0.6591, 0.4377], ["O", 0.2188, 0.8422, 0.1004], ["O", 0.2602, 0.7643, 0.3177], ["Si", 0.9676, 0.308, 0.0248], ["O", 0.2424, 0.9792, 0.3422], ["O", 0.5828, 0.2014, 0.9387], ["O", 0.4531, 0.0023, 0.9793], ["O", 0.7967, 0.8436, 0.571], ["Si", 0.2643, 0.7864, 0.8031], ["O", 0.9376, 0.8234, 0.0426], ["O", 0.9614, 0.0522, 0.9455], ["O", 0.908, 0.3043, 0.3233], ["Ca", 0.8232, 0.6703, 0.9526], ["Ca", 0.8464, 0.9794, 0.4235], ["Ca", 0.0094, 0.6982, 0.4496], ["O", 0.072, 0.1436, 0.7705], ["O", 0.6934, 0.1294, 0.6823], ["O", 0.0506, 0.7417, 0.2392], ["Si", 0.2254, 0.461, 0.4832], ["O", 0.6232, 0.5096, 0.5015], ["O", 0.1933, 0.0673, 0.9585], ["O", 0.1227, 0.5438, 0.5201], ["O", 0.6581, 0.0302, 0.0881], ["Si", 0.3984, 0.3327, 0.6609]]}, "run_times": ["r²SCAN and HSE06 on the channel in our DFT code, 2 runs (3 to 12 atoms): 24 to 45 s each on 16 vCPUs (AMD EPYC, Intel Xeon).", "melt, quench and vibrations of the glass with PET-MAD, 6 runs (113 atoms): 1,828 to 2,548 s each on 4 vCPUs (AMD EPYC).", "r²SCAN relaxation of the glass in our DFT code, 6 runs (113 atoms): 233 to 663 s each on 16 vCPUs (AMD EPYC, Intel Xeon).", "levels of the glass in our DFT code, once with HSE06 and twice with dielectric-dependent PBE0, 6 runs (113 atoms): 206 to 513 s each on 16 vCPUs (AMD EPYC, Intel Xeon).", "melt and quench of the film with PET-MAD, 16 runs (144 atoms): 1,176 to 3,022 s each on 4 vCPUs (AMD EPYC, Intel Xeon).", "relaxation of the sheet on the film with PET-MAD and D3, 16 runs (180 atoms): 320 to 656 s each on 4 vCPUs (AMD EPYC, Intel Xeon).", "r²SCAN+rVV10 relaxation of the stack in our DFT code, 16 runs (180 atoms): 82 to 363 s each on 16 vCPUs (AMD EPYC, Intel Xeon)."]}